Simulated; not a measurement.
{"formula": "ScMnFeGe2", "space_group": "I-4m2", "property": "relaxed structure and formation energy", "method": {"name": "r²SCAN", "program": "dft", "known_error": "On magnetic metals in our tests, it missed measured formation enthalpies by 0.08 eV per atom and volumes by 2% on average. Its competing phases and elements may have used any of our builds. Put on one zero, their energies agreed within 0.13 meV per atom in nine of ten, but about one magnetic run in fifty ended in another state."}, "notes": ["A learned potential took the relaxation's first steps, and DFT finished it. No distortion of lower symmetry was looked for, except any that an order of spins or orbitals brings, so the crystal may be unstable against one.", "The hull is built from a list of measured and predicted phases of these elements, in the same method. Most of those were relaxed by a learned potential and then loosely by DFT, which in a few left the potential's cell as it was.", "In our tests the cohesive energies of 22 transition metals missed by 0.4 eV per atom on average, and a compound carries its elements' errors in proportion.", "The states at the Fermi level are averaged over about 0.1 eV.", "Our list of phases has no other structure of this formula, so none was compared.", "r²SCAN puts the magnetic metals Cr, Fe and Co too low in energy beside many of their compounds, so one that has been made can seem unstable, most of all where that element is among its competing phases. In our tests, the formation energies of CoSb, Co₂P, Zr₂Co, HfCo₂, FeGe, FeSi and Cr₃Si lay about 0.1 to 0.2 eV per atom above measured ones, but those of Pt's alloys with Cr or Fe (CrPt₃, FePt, FePt₃ and Fe₃Pt) lay about as far below.", "r²SCAN can give a metal moments that are too large, or that the real one lacks, and can choose the wrong order."], "values": {"formation_energy_eV_per_atom": -0.422, "energy_above_hull_meV_per_atom": 30, "cohesive_energy_eV_per_atom": 4.36, "band_gap_eV": 0.0, "states_at_fermi_level_per_eV_per_atom": 0.5, "unenhanced_sommerfeld_coefficient_mJ_per_K2_per_mol_of_atoms": 1.18, "density_g_per_cm3": 6.36, "volume_Å3_per_atom": 15.73, "magnetic_order": "ferromagnetic", "kind_of_order_is_decided_in_this_method": true, "net_moment_μB_per_formula_unit": 5.15, "dimensions_of_bonding": 3, "is_polar": false, "nearest_neighbours_Å": {"Ge–Ge": 2.4, "Fe–Ge": 2.44, "Mn–Ge": 2.44, "Sc–Ge": 2.94}, "neighbours": {"Sc": "8 Ge at 2.94 Å, 4 Mn at 3.33 Å and 4 Fe at 3.33 Å", "Mn": "4 Ge at 2.44 Å, 4 Fe at 2.68 Å and 4 Sc at 3.33 Å", "Fe": "4 Ge at 2.44 Å, 4 Mn at 2.68 Å and 4 Sc at 3.33 Å", "Ge": "1 Ge at 2.40 Å, 2 Mn at 2.44 Å, 2 Fe at 2.44 Å and 4 Sc at 2.94 Å"}, "shortest_distances_of_other_pairs_Å": {"Sc–Sc": 3.79, "Mn–Mn": 3.79, "Fe–Fe": 3.79}, "lowest_mixture_of_other_formulas": [{"formula": "MnFeGe", "space_group": "Pnma", "share_of_atoms": 0.6, "formation_energy_eV_per_atom": -0.157, "structure_is_by_analogy": true}, {"formula": "ScGe", "space_group": "Cmcm", "share_of_atoms": 0.4, "formation_energy_eV_per_atom": -0.895, "structure_is_from": "the Materials Project"}], "energy_above_that_mixture_meV_per_atom": 30}, "structure": {"cell": {"a": 3.789, "c": 10.958}, "sites": [["Sc", "2a", 0, 0, 0], ["Mn", "2c", 0, 0.5, 0.25], ["Fe", "2d", 0, 0.5, 0.75], ["Ge", "4e", 0, 0, 0.3906]], "relaxed_in": "r²SCAN", "before_relaxation": {"source": "a calculated one from the Alexandria database", "space_group": "I-4m2", "cell": {"a": 3.79, "c": 10.769}, "sites": [["Sc", "2a", 0, 0, 0], ["Mn", "2c", 0, 0.5, 0.25], ["Fe", "2d", 0, 0.5, 0.75], ["Ge", "4e", 0, 0, 0.3862]]}}, "notes_on_the_results": {"notes": ["The formation energy is relative to hcp Sc (ferromagnetic in r²SCAN, unlike the real metal; the moments lower that metal by about 40 meV per Sc atom), antiferromagnetic δ-Mn (lower in r²SCAN than its usual form), ferromagnetic bcc Fe and diamond Ge."]}, "run_times": {"relaxation_and_ground_state": ["The learned potential PET-OMat, first guess at the structure, which DFT may not use (5 atoms): 10 s on 4 vCPUs (AMD EPYC).", "r²SCAN single point, 19 runs (spin-polarised): from 8 s (5 atoms, 147 k-points) to 43 s (20 atoms, 98 k-points, light settings) on 4 vCPUs (AMD EPYC), summing to 6.3 min.", "r²SCAN single point, 5 runs (spin-polarised): from 17 s (10 atoms, 288 k-points, light settings) to 57 s (20 atoms, 392 k-points) on 16 vCPUs (AMD EPYC), summing to 2.3 min.", "r²SCAN relaxation, 2 runs (5 atoms, 512 k-points, spin-polarised): 29 s (6 steps) and 33 s (7 steps) on 4 vCPUs (AMD EPYC).", "r²SCAN relaxation, 2 runs (spin-polarised): 19 s (10 atoms, 256 k-points, 6 steps) and 43 s (20 atoms, 128 k-points, 5 steps) on 16 vCPUs (AMD EPYC).", "r²SCAN single point with band energies (5 atoms, 1,568 k-points, bands at 256 k-points, spin-polarised): 18 s on 16 vCPUs (AMD EPYC).", "Together these used 88 vCPU-minutes."]}}